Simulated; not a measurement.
{"material": "Hf₂Ga₃ on AlGaSb₂(110)", "family": "metallic compounds on III–V and II–VI semiconductors", "design": {"semiconductor": "AlGaSb2", "face": "(110)", "contact": "Hf2Ga3"}, "name": "Hf₂Ga₃ on AlGaSb₂(110)", "semiconductor": "AlGaSb2", "semiconductor_face": "(110)", "contact": "Hf2Ga3", "contact_structure": "relaxed from COD 1522706", "contact_space_group": "Fdd2", "spin": "none, so any magnetic order is left out", "terminating_element": null, "segregated_element": null, "method": "Periodic cells of alternating semiconductor and contact, each with two interfaces and its own orientation of the contact, which takes the strain. The learned potential PET-MAD chose each cell's endings and arrangement. Our DFT code then relaxed all but the semiconductor's middle in r²SCAN (PAW, 480 eV). A barrier joins r²SCAN's Fermi level to the bulk's HSE06 band edges through the electrostatic potential in that middle, with spin–orbit coupling in the valence edge. It and the interface energy are means of the cell's two interfaces. The interface energy is against the bulk semiconductor and the strained contact, whose strain energy is the learned potential's, at the chemical potentials given, which are in the middle of any range that is left free, and against the pure element for any added atoms. That with no reservoir has each cell at the potentials that favour it least, of those that the two crystals allow with the difference between the two mixed elements held as given. A relaxation has settled once its forces are under 0.12 eV/Å and the next step promises under 0.03 eV, or once they are under 0.35 eV/Å and two steps have gained under 0.03 eV.", "check_against_measurements": {"summary": "This method failed its comparison with measurements on such contacts. Against 47 published barriers of cleanly laid contacts on III–V crystals, nearly all pure metals and two on an antimony-covered face, it was 0.30 eV off (root mean square), and 0.19 eV too low on average. The difference between two contacts on one crystal was 0.22 eV off, which is worse than the 0.17 eV of predicting none, though the difference between two semiconductors under one metal did beat that. These compounds, the ordered alloys and interface energies are unchecked. So these values are this method's, and aren't known to be a real contact's.", "properties": {}}, "notes": ["every interface is clean and at 0 K; the search lets the outer 3 to 4 Å of each crystal mix, which for a reactive metal can take up most or all of the contact, as that may be only 11 Å thick", "the search is short and can miss the lowest arrangement, and the barriers have no image lowering or band bending", "the k-mesh is shifted to leave out the zone's centre, so states at a band's very edge aren't sampled; a negative barrier means that the Fermi level lies in the band, and its size is rough", "VASP supplied the band edges' small steps from the k-mesh to the true extrema, and the spin–orbit shift", "the two mixed elements' chemical potentials differ as the energies of formation of AlSb and GaSb do, or as nearly as the contact allows", "AlGaSb₂ is an ordered crystal, which stands for the alloy with equal parts", "a parent compound's calculated gap is 0.2 to 0.4 eV too narrow, so this crystal's is probably narrower than the real alloy's"], "electron_barrier_eV": 0.36, "hole_barrier_eV": 0.48, "hse06_band_gap_eV": 0.85, "interface_energy_J_per_m2": 1.02, "interface_energy_with_no_reservoir_J_per_m2": 1.07, "values_are": "means over the cells", "cells_without_a_result": 0, "barrier_standard_error_eV": 0.1, "barrier_standard_error_is": "from the 0.14 eV by which such a contact's cells usually scatter", "chemical_potentials_against_the_elements_eV": {"Al": -0.3, "Ga": -0.23, "Sb": -0.23, "Hf": -1.05}, "cells": [{"contact_face": "(131)", "contact_strains_percent": [3.6, -2.6], "area_angstrom2": 107.2, "formula": "Al24Ga72Hf32Sb52", "electron_barrier_eV": 0.4, "hole_barrier_eV": 0.45, "interface_energy_J_per_m2": 1.01, "k_mesh": [4, 4, 1], "largest_force_eV_per_angstrom": 0.094, "relaxation_settled": true, "thickest_mixed_layer_angstrom": 0.0, "contact_atoms": 78, "contact_atoms_over_3.6_angstrom_from_the_semiconductors": 47, "structure_from_the_learned_potential": {"lattice_angstrom": [[8.716, 6.152, 0.0], [-8.716, 6.152, 0.0], [3.088, 3.837, 40.719]], "species": ["Ga", "Ga", "Hf", "Hf", "Ga", "Ga", "Ga", "Ga", "Hf", "Hf", "Hf", "Hf", "Hf", "Hf", "Ga", "Ga", "Ga", "Ga", "Ga", "Ga", "Ga", "Sb", "Sb", "Ga", "Ga", "Ga", "Sb", "Sb", "Sb", "Al", "Al", "Sb", "Sb", "Sb", "Al", "Al", "Sb", "Sb", "Ga", "Ga", "Ga", "Ga", "Sb", "Sb", "Sb", "Al", "Sb", "Al", "Sb", "Al", "Sb", "Al", "Ga", "Sb", "Ga", "Sb", "Ga", "Sb", "Ga", "Sb", "Sb", "Al", "Sb", "Al", "Sb", "Al", "Sb", "Al", "Ga", "Sb", "Ga", "Sb", "Ga", "Sb", "Ga", "Sb", "Sb", "Al", "Sb", "Al", "Sb", "Al", "Sb", "Al", "Ga", "Sb", "Ga", "Sb", "Ga", "Sb", "Ga", "Sb", "Al", "Al", "Al", "Sb", "Al", "Sb", "Sb", "Sb", "Sb", "Sb", "Sb", "Ga", "Ga", "Ga", "Sb", "Ga", "Al", "Al", "Al", "Sb", "Sb", "Al", "Sb", "Sb", "Sb", "Sb", "Sb", "Ga", "Sb", "Ga", "Ga", "Hf", "Ga", "Hf", "Ga", "Ga", "Hf", "Hf", "Hf", "Hf", "Hf", "Hf", "Ga", "Ga", "Ga", "Ga", "Ga", "Ga", "Ga", "Ga", "Hf", "Hf", "Ga", "Ga", "Ga", "Ga", "Hf", "Hf", "Hf", "Hf", "Hf", "Hf", "Ga", "Ga", "Ga", "Ga", "Ga", "Ga", "Ga", "Ga", "Hf", "Hf", "Ga", "Ga", "Ga", "Ga", "Hf", "Hf", "Hf", "Hf", "Hf", "Hf", "Ga", "Ga", "Ga", "Ga", "Ga", "Ga"], "cartesian_positions_angstrom": [[2.516, 6.724, -16.31], [-1.883, 9.852, -16.273], [-2.388, 4.425, -15.885], [-6.653, 7.487, -15.771], [-0.642, 1.727, -15.624], [-5.029, 4.901, -15.542], [1.934, 9.036, -15.466], [6.232, 5.993, -15.218], [0.225, 11.064, -14.61], [3.891, 4.456, -14.577], [4.385, 8.04, -14.414], [-0.408, 7.693, -14.442], [0.529, 4.073, -14.335], [-3.784, 7.251, -14.272], [2.178, 6.323, -13.612], [-2.202, 9.918, -13.553], [-1.876, 2.894, -13.588], [-6.166, 5.922, -13.404], [-1.808, 5.414, -13.384], [0.352, 1.351, -13.3], [-4.143, 4.573, -12.782], [1.97, 8.969, -12.675], [2.73, 2.587, -12.664], [4.572, 5.416, -12.196], [7.799, 5.639, -12.095], [0.191, 6.109, -12.004], [-2.136, 7.696, -11.861], [5.968, 7.587, -11.622], [-4.368, 4.724, -9.918], [2.26, 3.065, -9.916], [2.184, 9.35, -9.903], [0.049, 4.584, -9.835], [-0.041, 10.816, -9.77], [4.396, 4.593, -9.67], [-2.275, 3.172, -9.654], [-2.137, 9.225, -9.61], [2.158, 7.744, -7.721], [2.171, 1.551, -7.695], [-4.392, 6.137, -7.649], [0.05, 6.125, -7.628], [8.718, 6.173, -7.598], [4.335, 6.226, -7.571], [6.552, 7.694, -7.576], [-2.167, 7.597, -7.553], [-4.358, 4.62, -5.448], [2.179, 9.228, -5.448], [0.0, 10.772, -5.448], [-2.179, 9.228, -5.448], [0.0, 4.62, -5.448], [-2.179, 3.076, -5.448], [4.358, 4.62, -5.448], [2.179, 3.076, -5.448], [-4.358, 6.152, -3.269], [2.179, 7.684, -3.269], [8.716, 6.152, -3.269], [-2.179, 7.684, -3.269], [0.0, 6.152, -3.269], [6.537, 7.684, -3.269], [4.358, 6.152, -3.269], [-6.537, 7.684, -3.269], [-4.358, 4.62, -1.09], [2.179, 9.228, -1.09], [0.0, 10.772, -1.09], [-2.179, 9.228, -1.09], [0.0, 4.62, -1.09], [-2.179, 3.076, -1.09], [4.358, 4.62, -1.09], [2.179, 3.076, -1.09], [-4.358, 6.152, 1.09], [2.179, 7.684, 1.09], [8.716, 6.152, 1.09], [-2.179, 7.684, 1.09], [0.0, 6.152, 1.09], [6.537, 7.684, 1.09], [4.358, 6.152, 1.09], [-6.537, 7.684, 1.09], [-4.358, 4.62, 3.269], [2.179, 9.228, 3.269], [0.0, 10.772, 3.269], [-2.179, 9.228, 3.269], [0.0, 4.62, 3.269], [-2.179, 3.076, 3.269], [4.358, 4.62, 3.269], [2.179, 3.076, 3.269], [-4.358, 6.152, 5.448], [2.179, 7.684, 5.448], [8.716, 6.152, 5.448], [-2.179, 7.684, 5.448], [0.0, 6.152, 5.448], [6.537, 7.684, 5.448], [4.358, 6.152, 5.448], [-6.537, 7.684, 5.448], [-2.2, 9.239, 7.594], [2.174, 9.251, 7.592], [2.189, 3.091, 7.599], [-0.009, 4.607, 7.626], [-2.18, 3.064, 7.627], [-0.017, 10.772, 7.645], [-4.348, 4.609, 7.659], [4.361, 4.64, 7.671], [2.172, 7.659, 9.715], [-6.517, 7.642, 9.733], [-2.192, 7.702, 9.761], [-0.008, 6.157, 9.799], [-0.037, 0.044, 9.81], [-4.344, 6.139, 9.865], [-2.199, 1.584, 9.854], [4.363, 6.155, 9.895], [2.256, 3.152, 11.767], [2.225, 9.238, 11.809], [-2.309, 9.35, 11.844], [0.048, 4.631, 11.98], [-0.01, 10.731, 11.993], [-2.153, 3.1, 12.06], [-4.359, 4.639, 12.134], [4.315, 4.82, 12.226], [-2.193, 7.613, 13.853], [1.967, 1.743, 14.037], [2.031, 7.877, 14.072], [-0.122, 12.258, 14.209], [6.37, 7.694, 14.219], [1.496, 5.182, 14.239], [-5.424, 4.649, 14.658], [4.091, 6.106, 15.107], [-3.095, 9.929, 15.159], [-0.163, 9.488, 15.222], [-4.565, 7.6, 15.596], [-0.407, 4.513, 15.7], [2.329, 3.57, 16.324], [-2.062, 6.587, 16.46], [-7.118, 6.268, 16.504], [-2.763, 3.273, 16.545], [7.12, 5.845, 16.593], [2.765, 8.968, 16.683], [-4.564, 5.345, 17.034], [-0.254, 2.227, 17.003], [0.303, 7.562, 17.354], [2.445, 6.133, 17.492], [4.639, 4.527, 17.553], [-1.867, 9.239, 17.575], [4.899, 7.145, 17.734], [0.582, 10.173, 17.857], [-4.25, 7.904, 18.42], [0.11, 4.82, 18.495], [1.733, 2.155, 18.611], [-2.638, 5.167, 18.723], [-4.391, 3.203, 18.964], [-0.018, 0.163, 18.92], [-6.145, 5.337, 19.522], [-1.801, 2.251, 19.537], [1.914, 8.04, 19.696], [6.304, 5.018, 19.729], [3.053, 4.474, 19.873], [-1.292, 7.538, 19.845], [4.396, 7.033, 20.374], [0.048, 10.112, 20.393], [-3.776, 6.248, 20.806], [0.581, 3.144, 20.79], [-5.877, 7.887, 20.906], [-1.507, 4.804, 20.96], [-3.422, 8.875, 21.01], [0.927, 5.779, 21.034], [-3.91, 3.487, 21.732], [0.454, 0.403, 21.725], [2.077, 10.049, 21.884], [6.442, 6.979, 21.869], [4.661, 4.957, 22.165], [0.301, 8.021, 22.105], [2.86, 7.045, 22.8], [-1.459, 10.112, 22.796], [2.255, 3.615, 22.994], [-2.075, 6.738, 22.991], [-5.376, 6.212, 23.152], [-0.993, 3.094, 23.151], [-3.961, 8.78, 23.626], [0.33, 5.62, 23.681], [5.227, 7.923, 24.026], [0.922, 11.062, 24.087], [3.151, 9.607, 24.185], [7.526, 6.473, 24.132]]}, "structure_relaxed_in_r2scan": {"lattice_angstrom": [[8.716, 6.152, 0.0], [-8.716, 6.152, 0.0], [3.063, 3.831, 40.681]], "species": ["Ga", "Ga", "Hf", "Hf", "Ga", "Ga", "Ga", "Ga", "Hf", "Hf", "Hf", "Hf", "Hf", "Hf", "Ga", "Ga", "Ga", "Ga", "Ga", "Ga", "Ga", "Sb", "Sb", "Ga", "Ga", "Ga", "Sb", "Sb", "Sb", "Al", "Al", "Sb", "Sb", "Sb", "Al", "Al", "Sb", "Sb", "Ga", "Ga", "Ga", "Ga", "Sb", "Sb", "Sb", "Al", "Sb", "Al", "Sb", "Al", "Sb", "Al", "Ga", "Sb", "Ga", "Sb", "Ga", "Sb", "Ga", "Sb", "Sb", "Al", "Sb", "Al", "Sb", "Al", "Sb", "Al", "Ga", "Sb", "Ga", "Sb", "Ga", "Sb", "Ga", "Sb", "Sb", "Al", "Sb", "Al", "Sb", "Al", "Sb", "Al", "Ga", "Sb", "Ga", "Sb", "Ga", "Sb", "Ga", "Sb", "Al", "Al", "Al", "Sb", "Al", "Sb", "Sb", "Sb", "Sb", "Sb", "Sb", "Ga", "Ga", "Ga", "Sb", "Ga", "Al", "Al", "Al", "Sb", "Sb", "Al", "Sb", "Sb", "Sb", "Sb", "Sb", "Ga", "Sb", "Ga", "Ga", "Hf", "Ga", "Hf", "Ga", "Ga", "Hf", "Hf", "Hf", "Hf", "Hf", "Hf", "Ga", "Ga", "Ga", "Ga", "Ga", "Ga", "Ga", "Ga", "Hf", "Hf", "Ga", "Ga", "Ga", "Ga", "Hf", "Hf", "Hf", "Hf", "Hf", "Hf", "Ga", "Ga", "Ga", "Ga", "Ga", "Ga", "Ga", "Ga", "Hf", "Hf", "Ga", "Ga", "Ga", "Ga", "Hf", "Hf", "Hf", "Hf", "Hf", "Hf", "Ga", "Ga", "Ga", "Ga", "Ga", "Ga"], "cartesian_positions_angstrom": [[2.494, 6.727, -16.303], [-1.9, 9.837, -16.22], [-2.472, 4.401, -15.803], [-6.68, 7.487, -15.718], [-0.653, 1.694, -15.595], [-5.128, 4.94, -15.553], [1.903, 9.029, -15.463], [6.226, 5.989, -15.18], [0.216, 11.07, -14.588], [3.891, 4.44, -14.538], [4.357, 7.997, -14.41], [-0.403, 7.665, -14.405], [0.53, 4.042, -14.329], [-3.772, 7.203, -14.281], [2.171, 6.27, -13.575], [-2.178, 9.955, -13.497], [-1.832, 2.859, -13.532], [-6.166, 5.888, -13.353], [-1.734, 5.388, -13.359], [0.353, 1.344, -13.237], [-4.074, 4.51, -13.065], [1.991, 9.04, -12.678], [2.76, 2.495, -12.655], [4.59, 5.374, -12.147], [7.783, 5.666, -12.068], [0.179, 6.172, -11.955], [-2.203, 7.722, -11.858], [5.905, 7.588, -11.609], [-4.352, 4.803, -9.993], [2.255, 3.048, -9.912], [2.215, 9.398, -9.886], [0.053, 4.589, -9.837], [-0.036, 10.833, -9.759], [4.388, 4.568, -9.631], [-2.298, 3.2, -9.673], [-2.124, 9.222, -9.6], [2.168, 7.745, -7.727], [2.181, 1.536, -7.685], [-4.383, 6.111, -7.664], [0.062, 6.122, -7.634], [8.716, 6.183, -7.595], [4.342, 6.229, -7.572], [6.55, 7.706, -7.589], [-2.163, 7.581, -7.549], [-4.358, 4.62, -5.448], [2.179, 9.228, -5.448], [0.0, 10.772, -5.448], [-2.179, 9.228, -5.448], [0.0, 4.62, -5.448], [-2.179, 3.076, -5.448], [4.358, 4.62, -5.448], [2.179, 3.076, -5.448], [-4.358, 6.152, -3.269], [2.179, 7.684, -3.269], [8.716, 6.152, -3.269], [-2.179, 7.684, -3.269], [0.0, 6.152, -3.269], [6.537, 7.684, -3.269], [4.358, 6.152, -3.269], [-6.537, 7.684, -3.269], [-4.358, 4.62, -1.09], [2.179, 9.228, -1.09], [0.0, 10.772, -1.09], [-2.179, 9.228, -1.09], [0.0, 4.62, -1.09], [-2.179, 3.076, -1.09], [4.358, 4.62, -1.09], [2.179, 3.076, -1.09], [-4.358, 6.152, 1.09], [2.179, 7.684, 1.09], [8.716, 6.152, 1.09], [-2.179, 7.684, 1.09], [0.0, 6.152, 1.09], [6.537, 7.684, 1.09], [4.358, 6.152, 1.09], [-6.537, 7.684, 1.09], [-4.358, 4.62, 3.269], [2.179, 9.228, 3.269], [0.0, 10.772, 3.269], [-2.179, 9.228, 3.269], [0.0, 4.62, 3.269], [-2.179, 3.076, 3.269], [4.358, 4.62, 3.269], [2.179, 3.076, 3.269], [-4.358, 6.152, 5.448], [2.179, 7.684, 5.448], [8.716, 6.152, 5.448], [-2.179, 7.684, 5.448], [0.0, 6.152, 5.448], [6.537, 7.684, 5.448], [4.358, 6.152, 5.448], [-6.537, 7.684, 5.448], [-2.196, 9.237, 7.602], [2.179, 9.254, 7.598], [2.191, 3.095, 7.604], [-0.008, 4.62, 7.623], [-2.18, 3.075, 7.628], [-0.014, 10.785, 7.639], [-4.348, 4.625, 7.656], [4.364, 4.646, 7.659], [2.183, 7.65, 9.707], [-6.516, 7.643, 9.736], [-2.191, 7.697, 9.771], [-0.001, 6.166, 9.796], [-0.044, 0.062, 9.794], [-4.345, 6.14, 9.871], [-2.206, 1.588, 9.849], [4.371, 6.14, 9.893], [2.268, 3.16, 11.77], [2.218, 9.234, 11.8], [-2.291, 9.362, 11.856], [0.058, 4.654, 11.979], [0.001, 10.767, 11.96], [-2.145, 3.107, 12.062], [-4.366, 4.634, 12.137], [4.323, 4.833, 12.23], [-2.2, 7.604, 13.863], [1.974, 1.717, 14.036], [1.992, 7.869, 14.054], [-0.112, 12.198, 14.217], [6.437, 7.696, 14.225], [1.524, 5.161, 14.221], [-5.349, 4.69, 14.679], [4.093, 6.169, 15.099], [-3.114, 9.927, 15.21], [-0.17, 9.426, 15.22], [-4.532, 7.624, 15.63], [-0.38, 4.527, 15.711], [2.346, 3.572, 16.318], [-2.023, 6.622, 16.488], [-7.053, 6.301, 16.505], [-2.73, 3.279, 16.565], [7.137, 5.867, 16.609], [2.776, 8.991, 16.654], [-4.531, 5.355, 17.072], [-0.228, 2.219, 16.984], [0.319, 7.586, 17.381], [2.447, 6.159, 17.458], [4.644, 4.564, 17.545], [-1.859, 9.258, 17.576], [4.924, 7.159, 17.735], [0.582, 10.205, 17.826], [-4.236, 7.938, 18.437], [0.13, 4.838, 18.467], [1.727, 2.168, 18.625], [-2.612, 5.162, 18.733], [-4.394, 3.196, 18.968], [0.001, 0.162, 18.93], [-6.134, 5.324, 19.51], [-1.786, 2.236, 19.528], [1.899, 8.04, 19.695], [6.302, 5.035, 19.719], [3.054, 4.467, 19.856], [-1.288, 7.526, 19.844], [4.372, 7.023, 20.363], [0.02, 10.11, 20.38], [-3.789, 6.25, 20.796], [0.569, 3.138, 20.786], [-5.869, 7.892, 20.916], [-1.504, 4.804, 20.968], [-3.413, 8.884, 21.011], [0.933, 5.768, 21.045], [-3.939, 3.488, 21.721], [0.441, 0.408, 21.716], [2.049, 10.048, 21.876], [6.426, 6.966, 21.861], [4.645, 4.969, 22.161], [0.284, 8.018, 22.116], [2.828, 7.024, 22.811], [-1.474, 10.109, 22.797], [2.211, 3.609, 23.001], [-2.102, 6.728, 22.979], [-5.407, 6.19, 23.123], [-1.019, 3.067, 23.147], [-4.023, 8.77, 23.584], [0.295, 5.602, 23.694], [5.214, 7.918, 24.016], [0.904, 11.042, 24.082], [3.113, 9.58, 24.191], [7.508, 6.463, 24.125]]}}, {"contact_face": "(131)", "contact_strains_percent": [3.6, -2.6], "area_angstrom2": 107.2, "formula": "Al28Ga73Hf32Sb56", "electron_barrier_eV": 0.33, "hole_barrier_eV": 0.52, "interface_energy_J_per_m2": 1.02, "k_mesh": [4, 4, 1], "largest_force_eV_per_angstrom": 0.136, "relaxation_settled": true, "thickest_mixed_layer_angstrom": 0.0, "contact_atoms": 77, "contact_atoms_over_3.6_angstrom_from_the_semiconductors": 46, "structure_from_the_learned_potential": {"lattice_angstrom": [[8.716, 6.152, 0.0], [-8.716, 6.152, 0.0], [5.214, -2.179, 42.92]], "species": ["Ga", "Ga", "Hf", "Hf", "Ga", "Ga", "Ga", "Ga", "Hf", "Hf", "Hf", "Hf", "Hf", "Hf", "Ga", "Ga", "Ga", "Ga", "Ga", "Ga", "Al", "Al", "Al", "Sb", "Sb", "Al", "Sb", "Sb", "Sb", "Sb", "Sb", "Ga", "Ga", "Sb", "Ga", "Ga", "Al", "Al", "Al", "Sb", "Sb", "Sb", "Al", "Sb", "Sb", "Sb", "Sb", "Ga", "Ga", "Sb", "Ga", "Ga", "Sb", "Al", "Sb", "Al", "Sb", "Al", "Sb", "Al", "Ga", "Sb", "Ga", "Sb", "Ga", "Sb", "Ga", "Sb", "Sb", "Al", "Sb", "Al", "Sb", "Al", "Sb", "Al", "Ga", "Sb", "Ga", "Sb", "Ga", "Sb", "Ga", "Sb", "Sb", "Al", "Sb", "Al", "Sb", "Al", "Sb", "Al", "Ga", "Sb", "Ga", "Sb", "Ga", "Sb", "Ga", "Sb", "Al", "Sb", "Al", "Al", "Sb", "Al", "Sb", "Sb", "Ga", "Sb", "Ga", "Sb", "Sb", "Sb", "Ga", "Ga", "Sb", "Al", "Al", "Al", "Al", "Sb", "Sb", "Sb", "Sb", "Sb", "Ga", "Sb", "Sb", "Ga", "Ga", "Ga", "Ga", "Hf", "Hf", "Ga", "Ga", "Hf", "Hf", "Hf", "Hf", "Hf", "Hf", "Ga", "Ga", "Ga", "Ga", "Ga", "Ga", "Ga", "Ga", "Hf", "Hf", "Ga", "Ga", "Ga", "Ga", "Hf", "Hf", "Hf", "Hf", "Hf", "Hf", "Ga", "Ga", "Ga", "Ga", "Ga", "Ga", "Ga", "Ga", "Hf", "Hf", "Ga", "Ga", "Ga", "Ga", "Hf", "Hf", "Hf", "Hf", "Hf", "Hf", "Ga", "Ga", "Ga", "Ga", "Ga", "Ga"], "cartesian_positions_angstrom": [[-2.409, 4.124, -18.512], [-6.732, 7.175, -18.459], [2.481, 6.451, -17.816], [-1.897, 9.474, -17.733], [5.176, 5.89, -17.629], [0.873, 9.056, -17.528], [-1.764, 1.921, -17.465], [-6.154, 4.929, -17.345], [-0.049, 12.158, -16.719], [4.393, 9.066, -16.617], [-3.787, 6.336, -16.629], [0.649, 3.152, -16.557], [3.897, 3.6, -16.418], [-0.447, 6.688, -16.363], [-2.054, 4.329, -15.816], [-6.292, 7.25, -15.787], [6.474, 4.944, -15.441], [1.864, 5.437, -15.404], [4.213, 6.641, -15.303], [-0.286, 9.22, -15.194], [2.035, 8.112, -15.098], [-2.029, 1.533, -14.96], [-2.608, 8.169, -14.924], [-4.885, 4.77, -14.303], [0.929, 11.291, -14.106], [2.115, 3.038, -14.042], [-0.185, 4.625, -13.902], [4.574, 4.396, -13.624], [2.18, 7.749, -12.234], [-2.122, 1.563, -12.168], [-2.259, 7.726, -12.158], [-4.338, 6.076, -11.962], [0.037, 0.063, -11.837], [-6.47, 7.734, -11.823], [-0.011, 6.312, -11.774], [4.359, 6.324, -11.724], [2.179, 9.198, -9.934], [-2.155, 3.077, -9.914], [-2.221, 9.229, -9.898], [-4.357, 4.569, -9.797], [-0.002, 10.717, -9.792], [-0.006, 4.64, -9.729], [2.207, 3.163, -9.706], [4.378, 4.676, -9.665], [-2.155, 1.572, -7.678], [2.175, 7.726, -7.676], [-2.188, 7.717, -7.673], [-4.345, 6.151, -7.627], [-0.011, 12.293, -7.627], [-6.537, 7.671, -7.617], [-0.009, 6.198, -7.579], [4.371, 6.231, -7.543], [-4.358, 4.62, -5.448], [2.179, 9.228, -5.448], [0.0, 10.772, -5.448], [-2.179, 9.228, -5.448], [0.0, 4.62, -5.448], [-2.179, 3.076, -5.448], [4.358, 4.62, -5.448], [2.179, 3.076, -5.448], [-4.358, 6.152, -3.269], [2.179, 7.684, -3.269], [8.716, 6.152, -3.269], [-2.179, 7.684, -3.269], [0.0, 6.152, -3.269], [6.537, 7.684, -3.269], [4.358, 6.152, -3.269], [-6.537, 7.684, -3.269], [-4.358, 4.62, -1.09], [2.179, 9.228, -1.09], [0.0, 10.772, -1.09], [-2.179, 9.228, -1.09], [0.0, 4.62, -1.09], [-2.179, 3.076, -1.09], [4.358, 4.62, -1.09], [2.179, 3.076, -1.09], [-4.358, 6.152, 1.09], [2.179, 7.684, 1.09], [8.716, 6.152, 1.09], [-2.179, 7.684, 1.09], [0.0, 6.152, 1.09], [6.537, 7.684, 1.09], [4.358, 6.152, 1.09], [-6.537, 7.684, 1.09], [-4.358, 4.62, 3.269], [2.179, 9.228, 3.269], [0.0, 10.772, 3.269], [-2.179, 9.228, 3.269], [0.0, 4.62, 3.269], [-2.179, 3.076, 3.269], [4.358, 4.62, 3.269], [2.179, 3.076, 3.269], [-4.358, 6.152, 5.448], [2.179, 7.684, 5.448], [8.716, 6.152, 5.448], [-2.179, 7.684, 5.448], [0.0, 6.152, 5.448], [6.537, 7.684, 5.448], [4.358, 6.152, 5.448], [-6.537, 7.684, 5.448], [-2.198, 3.111, 7.584], [-0.0, 10.741, 7.592], [2.196, 9.234, 7.602], [2.173, 3.084, 7.613], [4.366, 4.591, 7.639], [-2.183, 9.197, 7.639], [-0.006, 4.63, 7.664], [-4.368, 4.642, 7.67], [0.028, 0.08, 9.67], [6.538, 7.701, 9.74], [4.361, 6.18, 9.774], [2.185, 7.666, 9.766], [-6.493, 7.705, 9.796], [-2.235, 7.67, 9.839], [-0.028, 6.184, 9.858], [-4.376, 6.072, 9.949], [0.052, 10.702, 11.716], [-2.238, 3.114, 11.869], [2.278, 9.239, 11.882], [2.194, 3.158, 11.922], [-2.243, 9.314, 11.933], [-0.037, 4.625, 12.049], [4.338, 4.825, 12.202], [-4.347, 4.688, 12.267], [1.978, 7.513, 13.979], [6.466, 7.67, 14.016], [0.421, 11.721, 14.07], [2.086, 1.647, 14.161], [-2.385, 8.015, 14.312], [-0.25, 5.707, 14.517], [4.122, 3.453, 14.602], [6.756, 5.08, 14.924], [-4.001, 5.134, 15.274], [4.23, 6.233, 15.321], [0.031, 9.318, 15.42], [3.081, 9.452, 15.61], [-0.144, 1.758, 15.804], [-6.91, 5.8, 16.423], [-2.691, 2.875, 16.526], [-1.892, 6.247, 16.619], [2.393, 3.101, 16.717], [1.318, 6.66, 16.799], [-3.062, 9.666, 16.847], [-0.086, 4.128, 17.051], [-4.431, 7.163, 17.111], [-0.573, 11.103, 17.58], [5.965, 6.375, 17.621], [3.774, 7.95, 17.677], [1.581, 9.41, 17.8], [3.492, 5.357, 17.936], [-0.85, 8.458, 17.958], [-4.755, 4.594, 18.566], [-0.401, 1.55, 18.575], [-1.992, 4.234, 18.784], [-6.392, 7.22, 18.744], [4.063, 3.102, 19.102], [-0.267, 6.212, 19.053], [-2.864, 7.168, 19.65], [1.471, 4.091, 19.636], [-2.224, 10.61, 19.844], [2.127, 7.492, 19.895], [5.365, 8.019, 20.008], [1.002, 11.106, 20.012], [4.033, 5.474, 20.542], [-0.34, 8.563, 20.526], [-5.242, 6.27, 20.908], [-0.885, 3.188, 20.928], [-3.143, 4.618, 21.044], [1.228, 1.544, 21.042], [3.15, 9.774, 21.172], [7.503, 6.711, 21.172], [3.62, 2.882, 21.856], [-0.746, 5.961, 21.829], [-2.387, 8.623, 21.99], [1.97, 5.498, 21.98], [3.759, 7.53, 22.35], [-0.6, 10.631, 22.314], [5.567, 5.473, 22.982], [1.179, 8.535, 22.924], [-2.559, 2.697, 23.128], [-6.918, 5.77, 23.125], [-3.647, 6.326, 23.247], [0.683, 3.248, 23.267], [-5.028, 3.741, 23.78], [-0.64, 0.704, 23.812], [3.19, 4.572, 24.163], [-1.197, 7.632, 24.152], [-3.44, 9.044, 24.325], [0.919, 6.003, 24.249]]}, "structure_relaxed_in_r2scan": {"lattice_angstrom": [[8.716, 6.152, 0.0], [-8.716, 6.152, 0.0], [5.271, -2.149, 42.884]], "species": ["Ga", "Ga", "Hf", "Hf", "Ga", "Ga", "Ga", "Ga", "Hf", "Hf", "Hf", "Hf", "Hf", "Hf", "Ga", "Ga", "Ga", "Ga", "Ga", "Ga", "Al", "Al", "Al", "Sb", "Sb", "Al", "Sb", "Sb", "Sb", "Sb", "Sb", "Ga", "Ga", "Sb", "Ga", "Ga", "Al", "Al", "Al", "Sb", "Sb", "Sb", "Al", "Sb", "Sb", "Sb", "Sb", "Ga", "Ga", "Sb", "Ga", "Ga", "Sb", "Al", "Sb", "Al", "Sb", "Al", "Sb", "Al", "Ga", "Sb", "Ga", "Sb", "Ga", "Sb", "Ga", "Sb", "Sb", "Al", "Sb", "Al", "Sb", "Al", "Sb", "Al", "Ga", "Sb", "Ga", "Sb", "Ga", "Sb", "Ga", "Sb", "Sb", "Al", "Sb", "Al", "Sb", "Al", "Sb", "Al", "Ga", "Sb", "Ga", "Sb", "Ga", "Sb", "Ga", "Sb", "Al", "Sb", "Al", "Al", "Sb", "Al", "Sb", "Sb", "Ga", "Sb", "Ga", "Sb", "Sb", "Sb", "Ga", "Ga", "Sb", "Al", "Al", "Al", "Al", "Sb", "Sb", "Sb", "Sb", "Sb", "Ga", "Sb", "Sb", "Ga", "Ga", "Ga", "Ga", "Hf", "Hf", "Ga", "Ga", "Hf", "Hf", "Hf", "Hf", "Hf", "Hf", "Ga", "Ga", "Ga", "Ga", "Ga", "Ga", "Ga", "Ga", "Hf", "Hf", "Ga", "Ga", "Ga", "Ga", "Hf", "Hf", "Hf", "Hf", "Hf", "Hf", "Ga", "Ga", "Ga", "Ga", "Ga", "Ga", "Ga", "Ga", "Hf", "Hf", "Ga", "Ga", "Ga", "Ga", "Hf", "Hf", "Hf", "Hf", "Hf", "Hf", "Ga", "Ga", "Ga", "Ga", "Ga", "Ga"], "cartesian_positions_angstrom": [[-2.382, 4.123, -18.439], [-6.751, 7.151, -18.488], [2.51, 6.441, -17.82], [-1.868, 9.482, -17.695], [5.219, 5.876, -17.59], [0.917, 9.046, -17.498], [-1.764, 1.871, -17.47], [-6.148, 4.926, -17.346], [-0.029, 12.159, -16.696], [4.391, 9.035, -16.632], [-3.825, 6.404, -16.598], [0.566, 3.168, -16.557], [3.894, 3.602, -16.392], [-0.447, 6.721, -16.376], [-2.104, 4.443, -15.754], [-6.353, 7.289, -15.824], [6.483, 4.946, -15.394], [1.811, 5.412, -15.432], [4.172, 6.564, -15.326], [-0.265, 9.248, -15.183], [2.012, 8.016, -15.09], [-2.145, 1.555, -14.962], [-2.61, 8.289, -14.901], [-4.81, 4.709, -14.305], [0.973, 11.278, -14.074], [2.109, 3.028, -14.068], [-0.201, 4.53, -13.855], [4.53, 4.394, -13.584], [2.188, 7.78, -12.214], [-2.108, 1.557, -12.173], [-2.247, 7.703, -12.169], [-4.332, 6.061, -11.977], [0.056, 0.068, -11.836], [-6.453, 7.725, -11.838], [0.011, 6.332, -11.797], [4.365, 6.348, -11.706], [2.176, 9.201, -9.906], [-2.152, 3.072, -9.914], [-2.208, 9.214, -9.904], [-4.355, 4.571, -9.794], [-0.0, 10.73, -9.784], [-0.001, 4.645, -9.755], [2.217, 3.159, -9.718], [4.392, 4.675, -9.669], [-2.15, 1.565, -7.67], [2.176, 7.704, -7.661], [-2.187, 7.704, -7.668], [-4.344, 6.141, -7.633], [-0.006, 12.291, -7.626], [-6.534, 7.668, -7.615], [-0.007, 6.18, -7.592], [4.38, 6.22, -7.548], [-4.358, 4.62, -5.448], [2.179, 9.228, -5.448], [0.0, 10.772, -5.448], [-2.179, 9.228, -5.448], [0.0, 4.62, -5.448], [-2.179, 3.076, -5.448], [4.358, 4.62, -5.448], [2.179, 3.076, -5.448], [-4.358, 6.152, -3.269], [2.179, 7.684, -3.269], [8.716, 6.152, -3.269], [-2.179, 7.684, -3.269], [0.0, 6.152, -3.269], [6.537, 7.684, -3.269], [4.358, 6.152, -3.269], [-6.537, 7.684, -3.269], [-4.358, 4.62, -1.09], [2.179, 9.228, -1.09], [0.0, 10.772, -1.09], [-2.179, 9.228, -1.09], [0.0, 4.62, -1.09], [-2.179, 3.076, -1.09], [4.358, 4.62, -1.09], [2.179, 3.076, -1.09], [-4.358, 6.152, 1.09], [2.179, 7.684, 1.09], [8.716, 6.152, 1.09], [-2.179, 7.684, 1.09], [0.0, 6.152, 1.09], [6.537, 7.684, 1.09], [4.358, 6.152, 1.09], [-6.537, 7.684, 1.09], [-4.358, 4.62, 3.269], [2.179, 9.228, 3.269], [0.0, 10.772, 3.269], [-2.179, 9.228, 3.269], [0.0, 4.62, 3.269], [-2.179, 3.076, 3.269], [4.358, 4.62, 3.269], [2.179, 3.076, 3.269], [-4.358, 6.152, 5.448], [2.179, 7.684, 5.448], [8.716, 6.152, 5.448], [-2.179, 7.684, 5.448], [0.0, 6.152, 5.448], [6.537, 7.684, 5.448], [4.358, 6.152, 5.448], [-6.537, 7.684, 5.448], [-2.197, 3.1, 7.6], [-0.003, 10.752, 7.587], [2.196, 9.233, 7.61], [2.179, 3.085, 7.62], [4.371, 4.599, 7.631], [-2.182, 9.195, 7.65], [-0.008, 4.636, 7.666], [-4.365, 4.646, 7.66], [0.032, 0.083, 9.667], [6.535, 7.686, 9.754], [4.362, 6.156, 9.79], [2.189, 7.648, 9.761], [-6.488, 7.696, 9.79], [-2.233, 7.668, 9.856], [-0.031, 6.179, 9.87], [-4.367, 6.052, 9.954], [0.072, 10.712, 11.698], [-2.235, 3.112, 11.885], [2.288, 9.249, 11.863], [2.182, 3.137, 11.929], [-2.192, 9.306, 11.969], [-0.034, 4.634, 12.076], [4.359, 4.779, 12.181], [-4.342, 4.701, 12.293], [1.96, 7.535, 13.976], [6.516, 7.619, 14.026], [0.391, 11.685, 14.095], [2.115, 1.581, 14.143], [-2.514, 7.957, 14.309], [-0.352, 5.689, 14.551], [4.068, 3.522, 14.659], [6.718, 5.013, 14.908], [-4.042, 5.093, 15.322], [4.207, 6.264, 15.291], [-0.038, 9.244, 15.374], [3.061, 9.394, 15.664], [-0.138, 1.766, 15.824], [-6.924, 5.835, 16.425], [-2.699, 2.866, 16.528], [-1.948, 6.237, 16.658], [2.327, 3.051, 16.703], [1.318, 6.68, 16.808], [-3.064, 9.661, 16.854], [-0.094, 4.169, 17.03], [-4.453, 7.192, 17.099], [-0.599, 11.078, 17.534], [5.944, 6.363, 17.611], [3.769, 7.94, 17.68], [1.55, 9.42, 17.772], [3.464, 5.331, 17.891], [-0.865, 8.462, 17.968], [-4.774, 4.608, 18.527], [-0.407, 1.531, 18.552], [-2.01, 4.248, 18.772], [-6.394, 7.234, 18.762], [4.039, 3.118, 19.1], [-0.275, 6.224, 19.063], [-2.869, 7.194, 19.633], [1.479, 4.113, 19.633], [-2.215, 10.605, 19.828], [2.134, 7.492, 19.892], [5.369, 8.072, 19.991], [1.01, 11.128, 19.982], [4.07, 5.51, 20.499], [-0.322, 8.571, 20.515], [-5.231, 6.281, 20.9], [-0.848, 3.204, 20.901], [-3.14, 4.63, 21.034], [1.216, 1.544, 21.068], [3.148, 9.796, 21.154], [7.487, 6.72, 21.13], [3.646, 2.911, 21.845], [-0.714, 5.973, 21.813], [-2.359, 8.635, 21.97], [2.012, 5.515, 21.962], [3.777, 7.542, 22.338], [-0.567, 10.648, 22.284], [5.613, 5.507, 22.969], [1.221, 8.575, 22.918], [-2.507, 2.714, 23.095], [-6.875, 5.782, 23.14], [-3.613, 6.364, 23.216], [0.751, 3.29, 23.263], [-4.953, 3.764, 23.762], [-0.584, 0.759, 23.758], [3.225, 4.613, 24.144], [-1.162, 7.639, 24.154], [-3.38, 9.095, 24.282], [0.958, 6.038, 24.23]]}}], "notes_on_the_results": {"notes": ["the search could add or remove atoms at the chemical potentials given, as if from a reservoir, and the interface energy includes what that gained; had the two crystals been their only source, with pure elements left over or the alloy's proportions shifted, the same cells would give 1.07 J/m², or less if those elements reacted in turn"]}, "run_times": ["structure search with the learned potential PET-MAD, 2 runs (180 to 189 atoms): 822 to 868 s each on 16 vCPUs (AMD EPYC).", "r²SCAN relaxation in our DFT code, 2 runs (180 to 189 atoms): 324 to 399 s each on 60 vCPUs (AMD EPYC).", "r²SCAN single point in our DFT code (180 atoms): 1,714 s on 60 vCPUs (Intel Xeon).", "r²SCAN single point in our DFT code (189 atoms): 462 s on 60 vCPUs (Intel Xeon)."]}